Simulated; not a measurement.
{"formula": "NaPb2LaSe4", "space_group": "P2/m", "property": "refractive index and optical absorption", "method": {"name": "r²SCAN with spin–orbit coupling, by independent particles, with the shift that would give HSE06's gap without the coupling, and without excitons, local fields or phonons", "program": "dft", "known_error": "In our tests it missed 15 measured gaps of compounds of Tl, Pb or Bi by 0.4 eV on average, mostly too low, and eight refractive indices were 4% too high."}, "notes": ["Each transition is smeared by 0.1 eV, which limits how well an onset is placed.", "r²SCAN misplaces the f levels of La, so the transitions from or to them are unreliable.", "The remaining notes are on the crystal's structure and ground state.", "Without spin–orbit coupling, the gap in r²SCAN+rVV10 of a compound of Pb, Bi or Po can be far wider than the real one, as it is in PbTe and Bi₂Te₃.", "With spin–orbit coupling a gap in r²SCAN+rVV10 is usually too narrow, so it needn't be nearer the real one than the gap without."], "caution": "Some of these results are doubtful; see the notes after them.", "values": {"refractive_index_at_long_wavelengths": 3.02, "electronic_permittivity": 9.14, "refractive_index_at_589_nm": 3.66, "refractive_index_at_589_nm_by_polarisation": {"at 49° from a": 3.5, "along b": 3.63, "at 30° from c": 3.84}, "birefringence_at_long_wavelengths": 0.142, "birefringence_at_589_nm": 0.335, "abbe_number": null, "onset_of_direct_absorption_at_1_per_μm_eV": 1.71, "onset_above_band_gap_eV": 0.25, "onset_of_direct_absorption_at_10_per_μm_eV": 2.48, "direct_absorption_at_589_nm_per_μm": 4.0, "efficiency_of_an_ideal_solar_cell_0.5_μm_thick_by_direct_absorption_percent": 24.3}, "structure": {"cell": {"a": 7.357, "b": 4.333, "c": 7.54, "beta": 108.82}, "sites": [["Na", "1a", 0, 0, 0], ["Pb", "1f", 0, 0.5, 0.5], ["Pb", "1g", 0.5, 0, 0.5], ["La", "1e", 0.5, 0.5, 0], ["Se", "2m", 0.2535, 0, 0.7594], ["Se", "2n", 0.2526, 0.5, 0.2438]], "relaxed_in": "r²SCAN+rVV10", "starting_structure": "a calculated one from the Alexandria database"}, "ground_state": {"method": "r²SCAN+rVV10", "program": "dft", "energy_above_hull_meV_per_atom": 28, "magnetic_order": "none"}, "notes_on_the_results": {"notes": ["Every transition is moved up by 0.19 eV, which without the coupling would make the least direct gap 1.91 eV, as in HSE06. The coupling narrows r²SCAN's least direct gap by 0.45 eV, to 1.27 eV, which the shift makes 1.46 eV. It narrows r²SCAN's band gap by 0.45 eV, and the same change turns the 1.91 eV in HSE06 into 1.46 eV.", "The absorption at 589 nm is rough: near that height above the edge, a sum on this k-mesh without the coupling is up to 30% off the converged absorption. The absorption that is given below without the coupling is the converged one.", "Some polarisation reaches 1 per μm at 1.65 eV, and at 1.97 eV all of them do, a spread of 0.32 eV. The first polarisation lies at 9° from a and the last nearly perpendicular to the ab plane, 84° apart. In between, the strongest absorption falls back to 1.5 per μm, at 1.86 eV.", "Up to 8 eV, the mean ε₂, smoothed by 0.1 eV, has a peak of 15 at 4.1 eV.", "Light of 589 nm lies above the direct gap, so the index there is the real part of a complex one, which we haven't tested and which can change fast with the wavelength. The mean index rises by 0.4364 from 656 to 486 nm, for an Abbe number of 6.1, which doesn't count, since the crystal absorbs at or near those wavelengths.", "Sunlight (AM1.5G) offers 30.4 mA/cm² above the band gap of 1.46 eV, of which a film 500 nm thick on a mirror, with no reflection at its front, absorbs 22.9. With only the radiative loss of a perfect absorber with that gap, a film's efficiency would be 24.3%.", "Without the coupling, by the same functional and shift, absorption would reach 1 per μm at 2.48 eV, which is 0.57 eV above its band gap of 1.91 eV; the spread between polarisations would be 0.12 eV; at 589 nm the absorption would be 0.26 per μm and the index 3.30; a film's efficiency would be 12.9%."]}, "run_times": {"this_property": ["r²SCAN single point, 2 runs (8 atoms): 8 s (48 k-points) and 22 s (168 k-points) on 4 vCPUs (Intel Xeon).", "r²SCAN single point with band energies, 2 runs (8 atoms, 48 k-points): 15 s (bands at 17 k-points) and 30 s (bands at 110 k-points) on 4 vCPUs (Intel Xeon).", "HSE06 single point with band energies (8 atoms, 48 k-points, bands at 3 k-points): 26 s on 16 vCPUs (Intel Xeon).", "r²SCAN+SOC single point with band energies (8 atoms, 48 k-points, with a search for the band edges over many further k-points): 17 s on 16 vCPUs (Intel Xeon).", "r²SCAN+SOC single point with independent-particle optics (8 atoms, 54 k-points, 1,458-point k-mesh for the optics, 218 bands): 8.9 min on 16 vCPUs (Intel Xeon).", "r²SCAN single point with independent-particle optics (8 atoms, 54 k-points, 1,458-point k-mesh for the optics, 109 bands): 58 s on 16 vCPUs (Intel Xeon).", "r²SCAN single point with independent-particle optics (8 atoms, 80 k-points, 109 bands, k·p interpolation between the k-points): 51 s on 4 vCPUs (Intel Xeon).", "Together these used 3.0 vCPU-hours."]}}